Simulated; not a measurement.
{"material": "MoN on c-BN(001)", "family": "contacts to nitride semiconductors", "design": {"semiconductor": "c-BN", "face": "(001)", "contact": "MoN"}, "name": "MoN on c-BN(001)", "semiconductor": "c-BN", "semiconductor_face": "(001)", "contact": "MoN", "contact_structure": "rock salt", "contact_space_group": "Fm-3m", "spin": "none, so any magnetic order is left out", "terminating_element": null, "segregated_element": null, "method": "Periodic cells of alternating semiconductor and contact, each with two interfaces and its own orientation of the contact, which takes the strain. The learned potential PET-MAD chose each cell's endings and arrangement. Our DFT code then relaxed all but the semiconductor's middle in r²SCAN (PAW, 480 eV). That build's own runs of the bulk crystals set its energies and levels against tables of the crystals' lattices, energies of formation and HSE06 band edges. Those tables and the comparison with measurements were made beforehand, with older builds of our DFT code. The potential searched cell 1 twice, on slabs with 6 and with 12 Å of the contact, and the first structure was kept unless the second was over 0.02 J/m² lower by that potential. A barrier joins r²SCAN's Fermi level to the bulk's HSE06 band edges through the electrostatic potential in that middle, with spin–orbit coupling in the valence edge. It and the interface energy are means of the cell's two interfaces. The interface energy is against the bulk semiconductor and a bulk supercell of the strained contact that is free to distort, at the chemical potentials given, which are in the middle of any range that is left free, and against the pure element for any added atoms. That supercell has the area in which the cell was searched, and is at least 8 Å thick. The interface energy with no reservoir has each cell at the potentials that favour it least, of those that the two crystals allow. A relaxation has settled once its forces are under 0.12 eV/Å and the next step promises under 0.03 eV, or once they are under 0.35 eV/Å and two steps have gained under 0.03 eV.", "check_against_measurements": {"summary": "This method failed its comparison with measurements on such contacts. Against published electron barriers of 13 contacts on GaN and AlN, it was 1.16 eV off (root mean square), though studies of n-type and p-type layers differ by more than that among themselves. Within one study, the difference between two contacts was 1.00 eV off, which is worse than the 0.42 eV of predicting none. AlGaN₂, BN, most compounds and interface energies are unchecked. That comparison came before the search was made to favour stoichiometric faces, and a rerun of most of its cases was still worse than predicting none. The calculated gaps of GaN and AlN are 3.15 and 5.61 eV, against a measured 3.43 (Liu et al., MRS Proceedings) and 6.02 (Physical Review B 82, 075208, 2010). So these values are this method's, and aren't known to be a real contact's.", "properties": {}}, "notes": ["every interface is clean and at 0 K; the search lets the outer 3 to 4 Å of each crystal mix, which for a reactive metal can take up most or all of the contact, as that may be only 11 Å thick", "the search is short and can miss the lowest arrangement, and the barriers have no image lowering or band bending", "the k-mesh is shifted to leave out the zone's centre, so states at a band's very edge aren't sampled; a negative barrier means that the Fermi level lies in the band, and its size is rough", "VASP supplied the band edges' small steps from the k-mesh to the true extrema, and the spin–orbit shift"], "caution": "Some of these results are doubtful; see the notes after them.", "electron_barrier_eV": 3.74, "hole_barrier_eV": 2.04, "hse06_band_gap_eV": 5.78, "interface_energy_J_per_m2": 1.74, "interface_energy_with_no_reservoir_J_per_m2": 1.82, "values_are": "means over the cells", "cells_without_a_result": 0, "barrier_standard_error_eV": 0.19, "barrier_standard_error_is": "from the 0.27 eV by which such a contact's cells usually scatter", "chemical_potentials_against_the_elements_eV": {"B": -2.56, "N": -0.08, "Mo": -0.08}, "cells": [{"contact_face": "(100)", "contact_strains_percent": [-6.6, -6.6], "area_angstrom2": 32.6, "formula": "B55Mo24N84", "electron_barrier_eV": 3.87, "hole_barrier_eV": 1.91, "interface_energy_J_per_m2": 1.64, "k_mesh": [6, 6, 1], "largest_force_eV_per_angstrom": 0.203, "relaxation_settled": true, "thickest_mixed_layer_angstrom": 0.0, "contact_atoms": 48, "contact_atoms_over_3.6_angstrom_from_the_semiconductors": 32, "structure_from_the_learned_potential": {"lattice_angstrom": [[2.555, 5.11, 0.0], [-5.11, 2.555, 0.0], [-0.556, -3.595, 36.36]], "species": ["N", "N", "N", "N", "Mo", "Mo", "Mo", "Mo", "N", "N", "N", "N", "Mo", "Mo", "Mo", "Mo", "N", "N", "N", "N", "N", "B", "B", "B", "B", "B", "N", "N", "N", "N", "N", "B", "B", "B", "B", "B", "N", "N", "N", "N", "N", "B", "B", "B", "B", "B", "N", "N", "N", "N", "N", "B", "B", "B", "B", "B", "N", "N", "N", "N", "N", "B", "B", "B", "B", "B", "N", "N", "N", "N", "N", "B", "B", "B", "B", "B", "N", "N", "N", "N", "N", "B", "B", "B", "B", "B", "N", "N", "N", "N", "N", "B", "B", "B", "B", "B", "N", "N", "N", "N", "N", "B", "B", "B", "B", "B", "N", "N", "N", "N", "N", "B", "B", "B", "B", "B", "N", "N", "N", "N", "N", "B", "B", "B", "B", "B", "N", "N", "N", "N", "N", "Mo", "Mo", "Mo", "Mo", "N", "N", "N", "N", "Mo", "Mo", "Mo", "Mo", "N", "N", "N", "N", "Mo", "Mo", "Mo", "Mo", "N", "N", "N", "N", "Mo", "Mo", "Mo", "Mo", "N", "N", "N", "N"], "cartesian_positions_angstrom": [[2.2, 5.062, -14.904], [-0.335, 6.277, -14.877], [1.024, 2.669, -14.775], [-1.53, 3.959, -14.773], [-3.524, 3.115, -14.239], [-2.202, 5.818, -14.146], [-0.972, 1.991, -14.211], [0.366, 4.5, -13.98], [-1.47, 0.818, -12.554], [-0.394, 3.128, -12.492], [-3.666, 3.644, -12.36], [-2.071, 5.652, -12.24], [-2.553, 7.523, -11.584], [-2.241, 2.554, -11.563], [-0.329, 4.96, -11.416], [1.275, 2.605, -11.106], [0.05, 1.24, -9.957], [-0.006, 6.386, -9.944], [-2.555, 3.827, -9.918], [-2.629, 6.398, -9.876], [0.032, 3.817, -9.836], [-1.257, 1.279, -9.077], [-1.292, 6.374, -9.051], [-1.285, 3.825, -9.035], [-3.826, 3.789, -9.027], [1.275, 3.859, -8.954], [-1.273, 5.103, -8.121], [-1.282, 2.543, -8.133], [-3.839, 2.532, -8.107], [1.276, 5.132, -8.095], [1.276, 2.536, -8.084], [-2.552, 2.543, -7.217], [-0.005, 2.543, -7.208], [-0.002, 5.114, -7.207], [-2.551, 5.098, -7.21], [-0.004, 0.001, -7.201], [-2.556, 3.824, -6.313], [0.005, 6.384, -6.312], [-0.005, 3.827, -6.312], [-2.557, 6.379, -6.312], [-0.003, 1.271, -6.304], [-1.282, 3.831, -5.412], [1.277, 3.841, -5.412], [-3.832, 3.836, -5.41], [-1.277, 1.282, -5.409], [-1.274, 6.388, -5.41], [-1.278, 2.554, -4.509], [-3.834, 2.56, -4.507], [-1.28, 5.108, -4.506], [1.277, 5.118, -4.509], [-3.83, 5.117, -4.51], [0.001, 5.111, -3.61], [-2.553, 2.556, -3.611], [-2.554, 5.111, -3.608], [-0.001, -0.002, -3.609], [-0.002, 2.556, -3.612], [0.0, 6.387, -2.71], [-2.555, 3.832, -2.71], [-2.555, 6.387, -2.71], [0.0, 1.278, -2.71], [-0.0, 3.832, -2.71], [1.278, 3.832, -1.807], [-1.278, 1.278, -1.807], [-1.278, 3.832, -1.807], [-1.278, 6.387, -1.807], [-3.832, 3.832, -1.807], [1.278, 5.11, -0.903], [-1.278, 2.555, -0.903], [-1.278, 5.11, -0.903], [-3.832, 2.555, -0.903], [-3.832, 5.11, -0.903], [-2.555, 5.11, 0.0], [0.0, 0.0, 0.0], [0.0, 2.555, 0.0], [-0.0, 5.11, 0.0], [-2.555, 2.555, 0.0], [-2.555, 6.387, 0.903], [0.0, 1.278, 0.903], [0.0, 3.832, 0.903], [-0.0, 6.387, 0.903], [-2.555, 3.832, 0.903], [-1.278, 3.832, 1.807], [-1.278, 6.387, 1.807], [-3.832, 3.832, 1.807], [1.278, 3.832, 1.807], [-1.278, 1.278, 1.807], [-1.278, 5.11, 2.71], [-3.832, 2.555, 2.71], [-3.832, 5.11, 2.71], [1.278, 5.11, 2.71], [-1.278, 2.555, 2.71], [0.001, 2.553, 3.613], [0.002, 5.108, 3.613], [-2.554, 2.556, 3.612], [-2.555, 5.106, 3.609], [0.001, -0.003, 3.611], [-2.554, 1.278, 4.511], [-2.556, 6.383, 4.513], [-0.003, 3.83, 4.515], [-0.0, 1.273, 4.509], [-2.552, 3.833, 4.51], [1.277, 3.837, 5.416], [-1.279, 3.837, 5.413], [-3.831, 3.833, 5.412], [-1.274, 6.386, 5.416], [-1.274, 1.279, 5.41], [-1.272, 2.558, 6.307], [-1.275, 5.109, 6.317], [-3.831, 2.555, 6.319], [1.276, 5.113, 6.316], [-3.827, 5.114, 6.313], [-2.543, 2.549, 7.206], [0.003, 2.554, 7.212], [2.552, 5.11, 7.216], [-2.544, 5.105, 7.211], [-0.004, 5.11, 7.22], [-0.006, 1.28, 8.097], [-2.525, 3.821, 8.099], [-0.005, 3.833, 8.134], [-2.552, 6.38, 8.118], [-2.56, 1.281, 8.116], [-3.798, 3.848, 8.967], [1.274, 3.822, 9.039], [-1.295, 1.277, 9.028], [-1.28, 6.401, 9.035], [-1.269, 3.811, 9.08], [1.272, 2.52, 9.866], [-3.844, 2.634, 9.88], [-1.262, 5.127, 9.928], [1.284, 5.109, 9.938], [-1.311, 2.497, 9.961], [0.047, 1.286, 11.197], [-2.617, 5.591, 11.418], [0.036, 4.885, 11.52], [-2.711, 2.608, 11.537], [-1.977, 7.285, 12.42], [0.637, 3.011, 12.402], [-1.674, 4.072, 12.384], [-1.624, 1.191, 12.526], [-3.167, 4.622, 13.826], [-0.583, 3.408, 13.991], [-4.565, 1.946, 14.445], [-1.917, 0.682, 14.484], [-1.402, 5.085, 14.938], [1.21, 3.753, 14.97], [0.045, 1.482, 14.634], [-2.515, 2.733, 14.634], [-2.757, 2.222, 16.59], [-0.229, 0.948, 16.588], [-1.517, 4.841, 17.213], [1.119, 3.522, 17.21], [-2.07, 6.815, 17.196], [0.451, 5.478, 17.15], [-3.423, 4.121, 17.069], [-0.842, 2.886, 17.068], [0.378, 5.336, 19.229], [-2.179, 6.619, 19.267], [-0.793, 2.976, 19.18], [-3.365, 4.257, 19.192], [-1.484, 4.785, 20.024], [1.045, 3.519, 20.048], [-2.753, 2.248, 19.05], [-0.217, 0.975, 19.027]]}, "structure_relaxed_in_r2scan": {"lattice_angstrom": [[2.555, 5.11, 0.0], [-5.11, 2.555, 0.0], [-0.526, -3.597, 36.379]], "species": ["N", "N", "N", "N", "Mo", "Mo", "Mo", "Mo", "N", "N", "N", "N", "Mo", "Mo", "Mo", "Mo", "N", "N", "N", "N", "N", "B", "B", "B", "B", "B", "N", "N", "N", "N", "N", "B", "B", "B", "B", "B", "N", "N", "N", "N", "N", "B", "B", "B", "B", "B", "N", "N", "N", "N", "N", "B", "B", "B", "B", "B", "N", "N", "N", "N", "N", "B", "B", "B", "B", "B", "N", "N", "N", "N", "N", "B", "B", "B", "B", "B", "N", "N", "N", "N", "N", "B", "B", "B", "B", "B", "N", "N", "N", "N", "N", "B", "B", "B", "B", "B", "N", "N", "N", "N", "N", "B", "B", "B", "B", "B", "N", "N", "N", "N", "N", "B", "B", "B", "B", "B", "N", "N", "N", "N", "N", "B", "B", "B", "B", "B", "N", "N", "N", "N", "N", "Mo", "Mo", "Mo", "Mo", "N", "N", "N", "N", "Mo", "Mo", "Mo", "Mo", "N", "N", "N", "N", "Mo", "Mo", "Mo", "Mo", "N", "N", "N", "N", "Mo", "Mo", "Mo", "Mo", "N", "N", "N", "N"], "cartesian_positions_angstrom": [[2.171, 5.094, -14.913], [-0.393, 6.275, -14.849], [1.005, 2.687, -14.797], [-1.579, 3.932, -14.794], [-3.567, 3.134, -14.288], [-2.235, 5.8, -14.132], [-0.997, 1.985, -14.2], [0.349, 4.516, -13.94], [-1.496, 0.82, -12.505], [-0.406, 3.124, -12.475], [-3.63, 3.629, -12.361], [-2.099, 5.598, -12.209], [-2.557, 7.5, -11.643], [-2.175, 2.621, -11.545], [-0.404, 5.046, -11.402], [1.278, 2.598, -11.1], [0.047, 1.255, -9.977], [0.015, 6.405, -9.952], [-2.568, 3.829, -9.915], [-2.622, 6.388, -9.906], [0.019, 3.832, -9.881], [-1.243, 1.288, -9.082], [-1.294, 6.385, -9.057], [-1.286, 3.831, -9.033], [-3.834, 3.784, -9.029], [1.27, 3.88, -8.977], [-1.28, 5.116, -8.132], [-1.273, 2.553, -8.137], [-3.836, 2.537, -8.117], [1.278, 5.14, -8.107], [1.275, 2.554, -8.105], [-2.55, 2.54, -7.228], [0.002, 2.552, -7.222], [-0.006, 5.121, -7.22], [-2.56, 5.102, -7.218], [0.001, 0.004, -7.213], [-2.553, 3.822, -6.321], [-0.001, 6.387, -6.314], [-0.001, 3.833, -6.322], [-2.56, 6.385, -6.319], [-0.0, 1.279, -6.313], [-1.276, 3.83, -5.418], [1.275, 3.832, -5.415], [-3.832, 3.828, -5.416], [-1.278, 1.27, -5.412], [-1.281, 6.383, -5.418], [-1.275, 2.551, -4.516], [-3.83, 2.549, -4.514], [-1.283, 5.107, -4.514], [1.276, 5.106, -4.507], [-3.834, 5.107, -4.516], [-0.005, 5.109, -3.611], [-2.552, 2.555, -3.613], [-2.559, 5.11, -3.612], [0.002, -0.0, -3.612], [-0.0, 2.555, -3.611], [0.0, 6.387, -2.71], [-2.555, 3.832, -2.71], [-2.555, 6.387, -2.71], [0.0, 1.278, -2.71], [0.0, 3.832, -2.71], [1.278, 3.832, -1.807], [-1.278, 1.278, -1.807], [-1.278, 3.832, -1.807], [-1.278, 6.387, -1.807], [-3.832, 3.832, -1.807], [1.278, 5.11, -0.903], [-1.278, 2.555, -0.903], [-1.278, 5.11, -0.903], [-3.832, 2.555, -0.903], [-3.832, 5.11, -0.903], [-2.555, 5.11, 0.0], [0.0, 0.0, 0.0], [0.0, 2.555, 0.0], [0.0, 5.11, 0.0], [-2.555, 2.555, 0.0], [-2.555, 6.387, 0.903], [0.0, 1.278, 0.903], [0.0, 3.832, 0.903], [0.0, 6.387, 0.903], [-2.555, 3.832, 0.903], [-1.278, 3.832, 1.807], [-1.278, 6.387, 1.807], [-3.832, 3.832, 1.807], [1.278, 3.832, 1.807], [-1.278, 1.278, 1.807], [-1.278, 5.11, 2.71], [-3.832, 2.555, 2.71], [-3.832, 5.11, 2.71], [1.278, 5.11, 2.71], [-1.278, 2.555, 2.71], [-0.0, 2.552, 3.612], [0.0, 5.112, 3.611], [-2.555, 2.556, 3.61], [-2.555, 5.112, 3.611], [0.0, 0.001, 3.611], [-2.554, 1.279, 4.513], [-2.557, 6.39, 4.513], [0.001, 3.832, 4.512], [0.001, 1.275, 4.517], [-2.556, 3.834, 4.512], [1.277, 3.834, 5.417], [-1.277, 3.833, 5.411], [-3.831, 3.836, 5.417], [-1.278, 6.392, 5.412], [-1.279, 1.276, 5.416], [-1.28, 2.555, 6.312], [-1.278, 5.112, 6.31], [-3.832, 2.557, 6.316], [1.274, 5.109, 6.323], [-3.828, 5.114, 6.321], [-2.552, 2.553, 7.216], [-0.002, 2.555, 7.215], [2.553, 5.119, 7.218], [-2.543, 5.112, 7.218], [-0.012, 5.109, 7.223], [-0.006, 1.288, 8.108], [-2.536, 3.827, 8.111], [-0.006, 3.831, 8.13], [-2.555, 6.388, 8.12], [-2.569, 1.28, 8.121], [-3.798, 3.852, 8.99], [1.272, 3.829, 9.024], [-1.305, 1.288, 9.031], [-1.291, 6.402, 9.041], [-1.274, 3.802, 9.074], [1.271, 2.546, 9.893], [-3.852, 2.619, 9.91], [-1.26, 5.11, 9.921], [1.287, 5.112, 9.913], [-1.301, 2.511, 9.972], [0.064, 1.31, 11.2], [-2.584, 5.578, 11.409], [0.083, 4.808, 11.466], [-2.711, 2.512, 11.587], [-2.007, 7.242, 12.355], [0.591, 2.997, 12.391], [-1.666, 4.052, 12.352], [-1.577, 1.114, 12.49], [-3.19, 4.612, 13.777], [-0.587, 3.396, 13.995], [-4.566, 1.903, 14.422], [-1.931, 0.671, 14.47], [-1.443, 5.054, 14.954], [1.195, 3.714, 14.986], [0.025, 1.453, 14.609], [-2.529, 2.725, 14.596], [-2.771, 2.231, 16.541], [-0.21, 0.955, 16.56], [-1.512, 4.84, 17.209], [1.114, 3.526, 17.207], [-2.064, 6.829, 17.24], [0.467, 5.508, 17.186], [-3.422, 4.109, 17.075], [-0.866, 2.856, 17.072], [0.372, 5.32, 19.26], [-2.202, 6.598, 19.281], [-0.799, 2.971, 19.188], [-3.378, 4.235, 19.219], [-1.498, 4.774, 20.023], [1.048, 3.492, 20.065], [-2.756, 2.24, 19.165], [-0.22, 0.971, 19.118]]}}, {"contact_face": "(111)", "contact_strains_percent": [1.1, -7.0], "area_angstrom2": 45.7, "formula": "B63Mo34N100", "electron_barrier_eV": 3.62, "hole_barrier_eV": 2.16, "interface_energy_J_per_m2": 1.84, "rough_electron_barriers_at_the_semiconductors_upper_and_lower_faces_from_the_field_in_its_middle_eV": [3.68, 3.56], "k_mesh": [6, 4, 1], "largest_force_eV_per_angstrom": 0.315, "relaxation_settled": false, "thickest_mixed_layer_angstrom": 0.0, "contact_atoms": 64, "contact_atoms_over_3.6_angstrom_from_the_semiconductors": 43, "structure_from_the_learned_potential": {"lattice_angstrom": [[2.555, 5.11, 0.0], [-7.665, 2.555, 0.0], [-4.282, -1.385, 32.263]], "species": ["Mo", "Mo", "Mo", "Mo", "Mo", "Mo", "N", "N", "N", "N", "N", "N", "Mo", "Mo", "Mo", "Mo", "Mo", "N", "N", "N", "N", "N", "N", "N", "B", "B", "B", "B", "B", "B", "B", "N", "N", "N", "N", "N", "N", "N", "B", "B", "B", "B", "B", "B", "B", "N", "N", "N", "N", "N", "N", "N", "B", "B", "B", "B", "B", "B", "B", "N", "N", "N", "N", "N", "N", "N", "B", "B", "B", "B", "B", "B", "B", "N", "N", "N", "N", "N", "N", "N", "B", "B", "B", "B", "B", "B", "B", "N", "N", "N", "N", "N", "N", "N", "B", "B", "B", "B", "B", "B", "B", "N", "N", "N", "N", "N", "N", "N", "B", "B", "B", "B", "B", "B", "B", "N", "N", "N", "N", "N", "N", "N", "B", "B", "B", "B", "B", "B", "B", "N", "N", "N", "N", "N", "N", "N", "B", "B", "B", "B", "B", "B", "B", "N", "N", "N", "N", "N", "N", "N", "Mo", "Mo", "Mo", "Mo", "Mo", "N", "N", "N", "N", "N", "N", "Mo", "Mo", "Mo", "Mo", "Mo", "Mo", "N", "N", "N", "N", "N", "N", "Mo", "Mo", "Mo", "Mo", "Mo", "Mo", "N", "N", "N", "N", "N", "N", "Mo", "Mo", "Mo", "Mo", "Mo", "Mo", "N", "N", "N", "N", "N", "N"], "cartesian_positions_angstrom": [[-1.532, 4.567, -12.144], [-4.32, 4.797, -12.236], [1.684, 4.442, -12.103], [-5.905, 2.11, -12.046], [-2.619, 2.13, -11.889], [0.151, 2.311, -11.889], [-4.318, 3.112, -11.018], [0.06, 5.313, -10.889], [-2.9, 5.536, -10.819], [-7.366, 3.059, -10.803], [-1.338, 3.212, -10.691], [-5.849, 5.42, -10.718], [-3.974, 1.366, -9.752], [-1.204, 1.41, -9.691], [-4.282, 6.457, -9.646], [0.058, 3.764, -9.309], [-5.117, 3.859, -9.247], [-1.22, 5.088, -8.199], [1.274, 5.116, -8.147], [-3.914, 5.11, -8.127], [-3.893, 2.567, -8.113], [-1.206, 2.554, -8.071], [-6.371, 2.577, -8.088], [1.258, 2.55, -8.051], [-2.546, 5.057, -7.325], [-2.562, 2.602, -7.279], [-0.009, 0.018, -7.247], [0.005, 5.129, -7.24], [-5.128, 2.533, -7.189], [-5.143, 5.145, -7.168], [0.025, 2.513, -7.164], [-2.563, 3.841, -6.344], [-2.56, 1.289, -6.342], [-2.561, 6.354, -6.344], [-5.116, 6.413, -6.294], [0.006, 3.839, -6.292], [-0.006, 1.256, -6.278], [-5.122, 3.833, -6.275], [-1.286, 6.383, -5.427], [-1.28, 3.836, -5.427], [-3.828, 6.377, -5.417], [-1.292, 1.284, -5.413], [-3.835, 3.838, -5.42], [1.268, 3.848, -5.399], [-6.386, 3.822, -5.385], [-1.294, 2.562, -4.521], [-6.383, 2.542, -4.504], [-3.84, 2.562, -4.527], [-1.284, 5.103, -4.523], [1.265, 5.118, -4.508], [-3.837, 5.106, -4.519], [-6.396, 5.115, -4.507], [2.549, 5.108, -3.606], [-0.014, 2.558, -3.611], [-5.106, 2.552, -3.606], [-5.112, 5.109, -3.607], [-0.01, 5.114, -3.608], [-2.566, 2.554, -3.614], [-2.561, 5.111, -3.614], [0.0, 1.278, -2.71], [0.0, 3.832, -2.71], [-5.11, 3.832, -2.71], [-5.11, 6.387, -2.71], [-2.555, 1.278, -2.71], [-2.555, 3.832, -2.71], [-2.555, 6.387, -2.71], [-3.832, 6.387, -1.807], [-6.387, 3.832, -1.807], [-1.278, 6.387, -1.807], [-3.832, 3.832, -1.807], [1.278, 3.832, -1.807], [-1.278, 1.278, -1.807], [-1.278, 3.832, -1.807], [-6.387, 2.555, -0.903], [-6.387, 5.11, -0.903], [-3.832, 2.555, -0.903], [-3.832, 5.11, -0.903], [1.278, 5.11, -0.903], [-1.278, 2.555, -0.903], [-1.278, 5.11, -0.903], [-2.555, 5.11, 0.0], [-5.11, 2.555, 0.0], [0.0, 5.11, 0.0], [-2.555, 2.555, 0.0], [-5.11, 5.11, 0.0], [0.0, 0.0, 0.0], [0.0, 2.555, 0.0], [-2.555, 6.387, 0.903], [-5.11, 3.832, 0.903], [-2.555, 1.278, 0.903], [-2.555, 3.832, 0.903], [-5.11, 6.387, 0.903], [0.0, 1.278, 0.903], [0.0, 3.832, 0.903], [-1.278, 3.832, 1.807], [-1.278, 6.387, 1.807], [1.278, 3.832, 1.807], [-1.278, 1.278, 1.807], [-3.832, 3.832, 1.807], [-3.832, 6.387, 1.807], [-6.387, 3.832, 1.807], [-1.278, 5.11, 2.71], [-3.832, 2.555, 2.71], [1.278, 5.11, 2.71], [-1.278, 2.555, 2.71], [-3.832, 5.11, 2.71], [-6.387, 2.555, 2.71], [-6.387, 5.11, 2.71], [0.002, 2.548, 3.611], [0.001, 5.113, 3.605], [-5.113, 5.106, 3.615], [-0.001, -0.007, 3.61], [-2.555, 2.544, 3.608], [-2.553, 5.108, 3.605], [-5.104, 2.553, 3.614], [-2.554, 1.268, 4.516], [0.002, 3.837, 4.504], [-2.556, 6.381, 4.508], [-0.005, 1.268, 4.508], [-2.555, 3.827, 4.503], [-5.112, 6.386, 4.518], [-5.112, 3.828, 4.523], [-3.823, 3.831, 5.406], [-6.401, 3.83, 5.41], [-3.825, 6.398, 5.406], [-3.833, 1.269, 5.412], [-1.279, 3.83, 5.403], [1.274, 3.838, 5.41], [-1.277, 1.258, 5.412], [-6.398, 5.12, 6.282], [-1.291, 2.544, 6.287], [-3.817, 5.123, 6.292], [-3.844, 2.557, 6.301], [-1.277, 5.09, 6.325], [-6.41, 2.551, 6.328], [1.282, 5.1, 6.347], [-5.077, 5.12, 7.166], [-0.033, 2.545, 7.184], [-2.572, 2.542, 7.216], [-5.133, 2.55, 7.225], [-2.543, 5.127, 7.251], [-0.0, 5.096, 7.276], [-5.112, 7.641, 7.299], [-5.13, 3.872, 8.032], [-2.537, 1.282, 8.071], [-2.562, 3.82, 8.085], [-0.003, 1.309, 8.115], [-2.567, 6.409, 8.103], [-0.022, 3.767, 8.124], [-5.094, 6.32, 8.154], [-6.347, 5.063, 9.244], [-1.382, 1.277, 9.591], [-3.937, 3.503, 9.59], [-1.316, 3.796, 9.707], [-3.675, 6.44, 9.7], [-0.123, 5.07, 10.872], [-7.605, 2.583, 10.72], [-4.387, 2.138, 10.94], [-3.085, 4.864, 10.847], [-6.345, 5.098, 11.194], [-1.464, 2.479, 11.336], [-5.934, 3.176, 11.754], [-1.437, 5.758, 12.287], [-4.956, 6.183, 12.274], [-1.335, 0.654, 12.37], [0.004, 3.497, 12.409], [-3.147, 3.211, 12.395], [-1.663, 4.114, 13.718], [-2.811, 1.579, 13.771], [-3.216, 6.756, 13.336], [1.4, 4.183, 13.891], [-4.816, 4.262, 13.254], [-0.011, 1.729, 13.724], [-4.496, 2.634, 14.754], [-3.372, 5.018, 14.679], [-6.007, 4.763, 14.888], [-1.417, 2.537, 15.202], [-7.145, 2.45, 14.857], [-0.184, 4.95, 15.176], [-1.835, 5.964, 15.906], [-3.089, 3.447, 16.249], [-5.844, 3.261, 16.377], [-1.058, 0.657, 16.31], [-4.617, 5.884, 16.173], [0.189, 3.174, 16.282], [-4.493, 4.304, 17.69], [-3.036, 6.43, 17.507], [1.63, 3.91, 17.585], [-1.42, 4.251, 17.385], [0.425, 1.609, 17.75], [-2.8, 1.508, 17.303], [-4.212, 2.431, 18.782], [-2.838, 4.936, 18.969], [-5.919, 5.103, 19.162], [-1.348, 2.522, 18.577], [-4.605, 7.404, 18.788], [0.069, 5.027, 18.817]]}, "structure_relaxed_in_r2scan": {"lattice_angstrom": [[2.555, 5.11, 0.0], [-7.665, 2.555, 0.0], [-4.117, -1.275, 32.326]], "species": ["Mo", "Mo", "Mo", "Mo", "Mo", "Mo", "N", "N", "N", "N", "N", "N", "Mo", "Mo", "Mo", "Mo", "Mo", "N", "N", "N", "N", "N", "N", "N", "B", "B", "B", "B", "B", "B", "B", "N", "N", "N", "N", "N", "N", "N", "B", "B", "B", "B", "B", "B", "B", "N", "N", "N", "N", "N", "N", "N", "B", "B", "B", "B", "B", "B", "B", "N", "N", "N", "N", "N", "N", "N", "B", "B", "B", "B", "B", "B", "B", "N", "N", "N", "N", "N", "N", "N", "B", "B", "B", "B", "B", "B", "B", "N", "N", "N", "N", "N", "N", "N", "B", "B", "B", "B", "B", "B", "B", "N", "N", "N", "N", "N", "N", "N", "B", "B", "B", "B", "B", "B", "B", "N", "N", "N", "N", "N", "N", "N", "B", "B", "B", "B", "B", "B", "B", "N", "N", "N", "N", "N", "N", "N", "B", "B", "B", "B", "B", "B", "B", "N", "N", "N", "N", "N", "N", "N", "Mo", "Mo", "Mo", "Mo", "Mo", "N", "N", "N", "N", "N", "N", "Mo", "Mo", "Mo", "Mo", "Mo", "Mo", "N", "N", "N", "N", "N", "N", "Mo", "Mo", "Mo", "Mo", "Mo", "Mo", "N", "N", "N", "N", "N", "N", "Mo", "Mo", "Mo", "Mo", "Mo", "Mo", "N", "N", "N", "N", "N", "N"], "cartesian_positions_angstrom": [[-1.628, 4.493, -12.087], [-4.405, 4.74, -12.218], [1.64, 4.335, -12.187], [-5.967, 2.041, -12.06], [-2.645, 2.103, -11.932], [0.08, 2.278, -12.003], [-4.332, 3.025, -10.982], [0.063, 5.277, -10.894], [-2.937, 5.507, -10.797], [-7.45, 2.966, -10.937], [-1.3, 3.156, -10.674], [-5.91, 5.27, -10.771], [-3.982, 1.348, -9.791], [-1.202, 1.333, -9.672], [-4.333, 6.428, -9.63], [0.0, 3.738, -9.283], [-5.101, 3.89, -9.178], [-1.233, 5.083, -8.202], [1.287, 5.101, -8.145], [-3.876, 5.121, -8.131], [-3.864, 2.577, -8.147], [-1.215, 2.544, -8.08], [-6.375, 2.599, -8.12], [1.268, 2.542, -8.069], [-2.54, 5.055, -7.316], [-2.554, 2.594, -7.29], [0.002, 0.029, -7.244], [0.003, 5.126, -7.24], [-5.115, 2.52, -7.205], [-5.131, 5.164, -7.171], [0.018, 2.499, -7.164], [-2.556, 3.83, -6.345], [-2.557, 1.291, -6.347], [-2.547, 6.359, -6.346], [-5.102, 6.413, -6.304], [0.011, 3.834, -6.298], [0.0, 1.258, -6.282], [-5.117, 3.835, -6.291], [-1.271, 6.382, -5.433], [-1.278, 3.832, -5.426], [-3.822, 6.381, -5.422], [-1.285, 1.28, -5.417], [-3.83, 3.835, -5.421], [1.278, 3.847, -5.401], [-6.383, 3.82, -5.39], [-1.287, 2.555, -4.516], [-6.376, 2.542, -4.507], [-3.833, 2.555, -4.524], [-1.274, 5.107, -4.523], [1.274, 5.118, -4.507], [-3.828, 5.111, -4.516], [-6.387, 5.111, -4.508], [2.558, 5.109, -3.608], [-0.004, 2.557, -3.612], [-5.105, 2.553, -3.609], [-5.108, 5.11, -3.61], [-0.0, 5.111, -3.61], [-2.56, 2.554, -3.614], [-2.549, 5.11, -3.615], [0.0, 1.278, -2.71], [0.0, 3.832, -2.71], [-5.11, 3.832, -2.71], [-5.11, 6.387, -2.71], [-2.555, 1.278, -2.71], [-2.555, 3.832, -2.71], [-2.555, 6.387, -2.71], [-3.832, 6.387, -1.807], [-6.387, 3.832, -1.807], [-1.278, 6.387, -1.807], [-3.832, 3.832, -1.807], [1.278, 3.832, -1.807], [-1.278, 1.278, -1.807], [-1.278, 3.832, -1.807], [-6.387, 2.555, -0.903], [-6.387, 5.11, -0.903], [-3.832, 2.555, -0.903], [-3.832, 5.11, -0.903], [1.278, 5.11, -0.903], [-1.278, 2.555, -0.903], [-1.278, 5.11, -0.903], [-2.555, 5.11, 0.0], [-5.11, 2.555, 0.0], [0.0, 5.11, 0.0], [-2.555, 2.555, 0.0], [-5.11, 5.11, 0.0], [0.0, 0.0, 0.0], [0.0, 2.555, 0.0], [-2.555, 6.387, 0.903], [-5.11, 3.832, 0.903], [-2.555, 1.278, 0.903], [-2.555, 3.832, 0.903], [-5.11, 6.387, 0.903], [0.0, 1.278, 0.903], [0.0, 3.832, 0.903], [-1.278, 3.832, 1.807], [-1.278, 6.387, 1.807], [1.278, 3.832, 1.807], [-1.278, 1.278, 1.807], [-3.832, 3.832, 1.807], [-3.832, 6.387, 1.807], [-6.387, 3.832, 1.807], [-1.278, 5.11, 2.71], [-3.832, 2.555, 2.71], [1.278, 5.11, 2.71], [-1.278, 2.555, 2.71], [-3.832, 5.11, 2.71], [-6.387, 2.555, 2.71], [-6.387, 5.11, 2.71], [-0.002, 2.553, 3.613], [-0.0, 5.107, 3.612], [-5.111, 5.11, 3.614], [-0.001, -0.001, 3.612], [-2.553, 2.544, 3.612], [-2.555, 5.109, 3.61], [-5.108, 2.553, 3.614], [-2.554, 1.265, 4.52], [-0.004, 3.833, 4.516], [-2.548, 6.386, 4.514], [-0.007, 1.273, 4.517], [-2.549, 3.828, 4.504], [-5.109, 6.389, 4.515], [-5.109, 3.83, 4.517], [-3.821, 3.834, 5.406], [-6.395, 3.832, 5.413], [-3.825, 6.396, 5.411], [-3.828, 1.278, 5.43], [-1.282, 3.845, 5.417], [1.276, 3.839, 5.416], [-1.283, 1.264, 5.425], [-6.387, 5.116, 6.294], [-1.291, 2.555, 6.293], [-3.807, 5.124, 6.295], [-3.839, 2.567, 6.312], [-1.269, 5.105, 6.342], [-6.399, 2.551, 6.324], [1.285, 5.099, 6.354], [-5.046, 5.121, 7.166], [-0.049, 2.553, 7.187], [-2.568, 2.566, 7.22], [-5.128, 2.558, 7.231], [-2.534, 5.13, 7.264], [0.004, 5.097, 7.271], [-5.111, 7.659, 7.279], [-5.113, 3.874, 8.036], [-2.554, 1.296, 8.096], [-2.559, 3.834, 8.1], [-0.007, 1.297, 8.137], [-2.54, 6.423, 8.129], [0.002, 3.768, 8.144], [-5.105, 6.356, 8.163], [-6.327, 5.029, 9.185], [-1.429, 1.257, 9.63], [-3.916, 3.577, 9.631], [-1.298, 3.77, 9.728], [-3.701, 6.511, 9.686], [-0.118, 5.067, 10.865], [-7.641, 2.637, 10.715], [-4.155, 2.35, 11.174], [-3.262, 5.078, 11.008], [-6.276, 5.069, 11.122], [-1.42, 2.519, 11.348], [-5.918, 3.156, 11.675], [-1.522, 5.661, 12.258], [-4.89, 6.169, 12.197], [-1.399, 0.673, 12.38], [0.128, 3.47, 12.348], [-2.953, 3.472, 12.473], [-1.39, 4.154, 13.854], [-2.828, 1.671, 13.726], [-3.168, 6.84, 13.343], [1.469, 4.221, 13.834], [-4.742, 4.362, 13.391], [0.115, 1.636, 13.64], [-4.448, 2.752, 14.757], [-3.134, 5.042, 14.599], [-6.122, 4.829, 14.939], [-1.306, 2.376, 15.161], [-7.02, 2.477, 14.845], [0.023, 5.22, 15.186], [-1.692, 6.045, 16.055], [-2.915, 3.398, 16.167], [-5.742, 3.261, 16.345], [-0.899, 0.671, 16.408], [-4.469, 5.773, 16.092], [0.246, 3.367, 16.306], [-4.387, 4.304, 17.686], [-3.151, 6.495, 17.546], [1.854, 3.955, 17.575], [-1.337, 4.345, 17.352], [0.611, 1.729, 17.658], [-2.621, 1.543, 17.308], [-4.105, 2.452, 18.763], [-2.738, 4.972, 18.961], [-5.728, 5.104, 19.122], [-1.126, 2.552, 18.645], [-4.451, 7.522, 18.85], [0.217, 5.024, 18.772]]}}], "notes_on_the_results": {"notes": ["the relaxation of cell 2 stopped before it had settled, so those values aren't a fully relaxed interface's", "at this strain the contact's ideal crystal is unstable, and distorts in the cell as it does in the bulk; the interface energy is rough, since a thin film needn't distort just as that bulk does, and each 0.03 eV an atom between them is worth about 0.3 J/m², or 20% of the interface energy", "the search could add or remove atoms at the chemical potentials given, as if from a reservoir, and the interface energy includes what that gained; had the two crystals been their only source, with pure elements left over, the same cells would give 1.82 J/m², or less if those elements reacted in turn", "the learned potential has this contact's own cell up to 44% from r²SCAN's, so its choice of cells is less sure"]}, "run_times": ["structure search with the learned potential PET-MAD, 5 runs (155 to 226 atoms): 579 to 1,087 s each on 16 vCPUs (Intel Xeon).", "r²SCAN relaxation in our DFT code (197 atoms): 334 s on 16 vCPUs (AMD EPYC).", "r²SCAN single point in our DFT code (197 atoms): 575 s on 16 vCPUs (AMD EPYC).", "structure search with the learned potential PET-MAD (163 atoms): 1,416 s on 16 vCPUs (AMD EPYC).", "r²SCAN relaxation of a contact's cell in our DFT code (163 atoms): 144 s on 16 vCPUs (Intel Xeon).", "r²SCAN single point of a contact's cell in our DFT code (163 atoms): 134 s on 16 vCPUs (Intel Xeon).", "r²SCAN single point of the bulk semiconductor in our DFT code (2 atoms): 2 s on 16 vCPUs (AMD EPYC).", "r²SCAN single points of the bulk references in our DFT code, 2 runs (2 to 12 atoms): 3 to 4 s each on 8 vCPUs (AMD EPYC).", "r²SCAN single points of the bulk references in our DFT code, 3 runs (1 to 2 atoms): 6 to 7 s each on 16 vCPUs (AMD EPYC).", "relaxation of the strained bulk contact with the learned potential PET-MAD, 2 runs (2 atoms): 15 to 18 s each on 4 vCPUs (AMD EPYC).", "relaxations of a shaken bulk supercell with the learned potential PET-MAD, 2 runs (32 to 48 atoms): 41 to 65 s each on 16 vCPUs (Intel Xeon).", "r²SCAN relaxation of a bulk supercell of the contact in our DFT code, 2 runs (32 to 48 atoms): 35 to 172 s each on 16 vCPUs (AMD EPYC).", "r²SCAN single point of a bulk supercell of the contact in our DFT code, 4 runs (32 to 48 atoms): 24 to 39 s each on 16 vCPUs (AMD EPYC, Intel Xeon)."]}